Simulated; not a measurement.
{"formula": "V2CuAl", "space_group": "P2_1/m", "property": "relaxed structure and formation energy", "method": {"name": "r²SCAN", "program": "dft", "known_error": "On alloys and other crystals with few anions or none in our tests, it missed measured formation enthalpies by 0.05 eV per atom and volumes by 1.5% on average. Its competing phases and elements may have used any of our builds. Put on one zero, their energies agreed within 0.13 meV per atom in nine of ten, but about one magnetic run in fifty ended in another state."}, "notes": ["A learned potential took the relaxation's first steps, and DFT finished it. No distortion of lower symmetry was looked for, except any that an order of spins or orbitals brings, so the crystal may be unstable against one.", "The hull is built from a list of measured and predicted phases of these elements, in the same method. Most of those were relaxed by a learned potential and then loosely by DFT, which in a few left the potential's cell as it was.", "In our tests the cohesive energies of 22 transition metals missed by 0.4 eV per atom on average, and a compound carries its elements' errors in proportion.", "The states at the Fermi level are averaged over about 0.1 eV.", "A label such as V1 counts that element's sites, in the structure's order.", "The formation energy is relative to bcc V, fcc Cu and fcc Al.", "Our list of phases has no other structure of this formula, so none was compared."], "structure": {"cell": {"a": 3.975, "b": 3.137, "c": 8.455, "beta": 91.35}, "sites": [["V", "2e", 0.0061, 0.25, 0.1186], ["V", "2e", 0.4938, 0.25, 0.8753], ["Cu", "2e", 0.5242, 0.25, 0.3786], ["Al", "2e", 0.9771, 0.25, 0.6299]], "relaxed_in": "r²SCAN", "before_relaxation": {"source": "a calculated one from the Alexandria database", "space_group": "P2_1/m", "cell": {"a": 4.069, "b": 3.113, "c": 8.536, "beta": 92.52}, "sites": [["V", "2e", 0.0108, 0.25, 0.1167], ["V", "2e", 0.489, 0.25, 0.8771], ["Cu", "2e", 0.5453, 0.25, 0.377], ["Al", "2e", 0.957, 0.25, 0.6313]]}}, "values": {"formation_energy_eV_per_atom": -0.172, "energy_above_hull_meV_per_atom": 80, "cohesive_energy_eV_per_atom": 4.38, "band_gap_eV": 0.0, "states_at_fermi_level_per_eV_per_atom": 0.54, "unenhanced_sommerfeld_coefficient_mJ_per_K2_per_mol_of_atoms": 1.27, "density_g_per_cm3": 6.06, "volume_Å3_per_atom": 13.17, "magnetic_order": "none", "dimensions_of_bonding": 3, "is_polar": false, "nearest_neighbours_Å": {"Cu–Al": 2.53, "V–V": 2.53}, "neighbours": {"V1": "10 V (6 at 2.53 to 2.55 and 4 at 2.86 to 3.14 Å), 2 Al at 2.64 Å and 2 Cu at 2.95 and 2.98 Å", "V2": "10 V at 2.53 to 3.14 Å, 2 Cu at 2.66 Å and 2 Al at 2.86 and 2.88 Å", "Cu": "5 Al (2 at 2.53, 2 at 2.54 and 1 at 2.75 Å), 2 Cu at 2.59 Å and 4 V (2 at 2.66, 1 at 2.95 and 1 at 2.98 Å)", "Al": "5 Cu (2 at 2.53, 2 at 2.54 and 1 at 2.75 Å), 4 V (2 at 2.64, 1 at 2.86 and 1 at 2.88 Å) and 2 Al at 2.71 Å"}, "lowest_mixture_of_other_formulas": [{"formula": "V3Al", "space_group": "Fm-3m", "share_of_atoms": 0.667, "formation_energy_eV_per_atom": -0.278, "structure_is_from": "our own calculations"}, {"formula": "Cu3Al", "space_group": "Pmmn", "share_of_atoms": 0.333, "formation_energy_eV_per_atom": -0.199, "structure_is_from": "the Materials Project"}], "energy_above_that_mixture_meV_per_atom": 80}, "notes_on_the_results": {"notes": ["The relaxed crystal is itself among the listed phases, one from Alexandria.", "No lower state came from starting with parallel or opposed spins. The first, coarse run had moments, which died in the relaxation."]}, "run_times": {"relaxation_and_ground_state": ["The learned potential PET-OMat, first guess at the structure, which DFT may not use (8 atoms): 10 s on 4 vCPUs (AMD EPYC).", "r²SCAN single point, 11 runs (8 atoms): from 11 s (288 k-points, light settings) to 30 s (288 k-points, spin-polarised, light settings) on 4 vCPUs (AMD EPYC), summing to 3.6 min.", "r²SCAN single point, 7 runs: from 9 s (8 atoms, 792 k-points) to 26 s (16 atoms, 144 k-points, spin-polarised, light settings) on 16 vCPUs (AMD EPYC), summing to 1.8 min.", "r²SCAN relaxation, 3 runs (8 atoms): from 19 s (378 k-points, spin-polarised, 5 steps) to 21 s (792 k-points, 6 steps) on 16 vCPUs (AMD EPYC), summing to 60 s.", "r²SCAN single point with band energies (8 atoms, 440 k-points, bands at 572 k-points): 10 s on 16 vCPUs (AMD EPYC).", "Together these used 62 vCPU-minutes."]}}